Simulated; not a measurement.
{"formula": "Sc4MgPd5", "space_group": "P4/mmm", "property": "relaxed structure and formation energy", "method": {"name": "r²SCAN", "program": "dft", "known_error": "On alloys and other crystals with few anions or none in our tests, it missed measured formation enthalpies by 0.05 eV per atom and volumes by 1.5% on average. Its competing phases and elements may have used any of our builds. Put on one zero, their energies agreed within 0.13 meV per atom in nine of ten, but about one magnetic run in fifty ended in another state."}, "notes": ["A learned potential took the relaxation's first steps, and DFT finished it. No distortion of lower symmetry was looked for, except any that an order of spins or orbitals brings, so the crystal may be unstable against one.", "The hull is built from a list of measured and predicted phases of these elements, in the same method. Most of those were relaxed by a learned potential and then loosely by DFT, which in a few left the potential's cell as it was.", "In our tests the cohesive energies of 22 transition metals missed by 0.4 eV per atom on average, and a compound carries its elements' errors in proportion.", "The states at the Fermi level are averaged over about 0.1 eV.", "A label such as Sc1 counts that element's sites, in the structure's order.", "The formation energy is relative to hcp Sc (ferromagnetic in r²SCAN, unlike the real metal; the moments lower that metal by about 40 meV per Sc atom), hcp Mg and fcc Pd (ferromagnetic in r²SCAN, unlike the real metal; the moments lower that metal by about 10 meV per Pd atom).", "Our list of phases has no other structure of this formula, so none was compared."], "structure": {"cell": {"a": 3.279, "c": 16.243}, "sites": [["Sc", "2g", 0, 0, 0.1939], ["Sc", "2g", 0, 0, 0.3978], ["Mg", "1a", 0, 0, 0], ["Pd", "1d", 0.5, 0.5, 0.5], ["Pd", "2h", 0.5, 0.5, 0.0962], ["Pd", "2h", 0.5, 0.5, 0.2954]], "relaxed_in": "r²SCAN", "before_relaxation": {"source": "a calculated one from the Alexandria database", "space_group": "P4/mmm", "cell": {"a": 3.256, "c": 16.762}, "sites": [["Sc", "2g", 0, 0, 0.1938], ["Sc", "2g", 0, 0, 0.398], ["Mg", "1a", 0, 0, 0], ["Pd", "1d", 0.5, 0.5, 0.5], ["Pd", "2h", 0.5, 0.5, 0.0975], ["Pd", "2h", 0.5, 0.5, 0.2965]]}}, "values": {"formation_energy_eV_per_atom": -0.879, "energy_above_hull_meV_per_atom": 0, "cohesive_energy_eV_per_atom": 4.71, "band_gap_eV": 0.0, "states_at_fermi_level_per_eV_per_atom": 0.51, "unenhanced_sommerfeld_coefficient_mJ_per_K2_per_mol_of_atoms": 1.2, "density_g_per_cm3": 7.0, "volume_Å3_per_atom": 17.47, "magnetic_order": "none", "dimensions_of_bonding": 3, "is_polar": false, "nearest_neighbours_Å": {"Mg–Pd": 2.8, "Sc–Pd": 2.81}, "neighbours": {"Sc1": "8 Pd (4 at 2.81 and 4 at 2.85 Å), 1 Mg at 3.15 Å and 5 Sc (4 at 3.28 and 1 at 3.31 Å)", "Sc2": "8 Pd at 2.85 Å and 6 Sc (4 at 3.28, 1 at 3.31 and 1 at 3.32 Å)", "Mg": "8 Pd at 2.80 Å, 2 Sc at 3.15 Å and 4 Mg at 3.28 Å", "Pd1": "8 Sc at 2.85 Å and 6 Pd (4 at 3.28 and 2 at 3.32 Å)", "Pd2": "4 Mg at 2.80 Å, 4 Sc at 2.81 Å and 6 Pd (1 at 3.13, 1 at 3.24 and 4 at 3.28 Å)", "Pd3": "8 Sc at 2.85 Å and 6 Pd (1 at 3.24, 4 at 3.28 and 1 at 3.32 Å)"}, "lowest_mixture_of_other_formulas": [{"formula": "Sc3MgPd4", "space_group": "R-3m", "share_of_atoms": 0.8, "formation_energy_eV_per_atom": -0.871, "structure_is_by_analogy": true}, {"formula": "ScPd", "space_group": "Pm-3m", "share_of_atoms": 0.2, "formation_energy_eV_per_atom": -0.908, "structure_is_from": "the Materials Project"}], "energy_above_that_mixture_meV_per_atom": 0}, "notes_on_the_results": {"notes": ["The relaxed crystal is itself among the listed phases, one from Alexandria.", "No lower state came from starting with parallel spins."]}, "run_times": {"relaxation_and_ground_state": ["The learned potential PET-MAD, first guess at the structure, which DFT may not use (10 atoms): 16 s on 4 vCPUs (AMD EPYC).", "r²SCAN single point, 5 runs (10 atoms): from 14 s (50 k-points, spin-polarised) to 19 s (484 k-points) on 4 vCPUs (AMD EPYC), summing to 79 s.", "r²SCAN relaxation (10 atoms, 256 k-points, 5 steps): 10 s on 16 vCPUs (AMD EPYC).", "r²SCAN single point with band energies (10 atoms, 288 k-points, bands at 141 k-points): 11 s on 16 vCPUs (AMD EPYC).", "Together these used 12 vCPU-minutes."]}}